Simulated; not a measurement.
{"material": "Im-3m K(110) on Pm-3m FeCo(110)", "family": "joints between two conductors", "design": {"substrate": "FeCo", "film": "K", "fit": 1}, "method": "One abrupt interface between two stoichiometric slabs in vacuum, at 0 K, with the film strained to the substrate. Indices are on the axes of each space group's standard setting. Each crystal was relaxed beforehand in r²SCAN+rVV10 in VASP. The learned potential PET-MAD ranked its faces and endings, and with D3 chose the arrangement, and but for magnetic metals and some other magnets set the film's thinning and inner displacements and each slab's far face, which DFT holds as they are. r²SCAN+rVV10 in our DFT code (PAW, 480 eV, dipole correction) relaxed up to 6 Å on each side of the interface, and the same atoms of each slab alone, for up to three pairs of endings. The values are those of the pair with the highest work of separation less the cost of its two cuts, which is the potential's less what the bare slabs gain in DFT.", "check_against_measurements": {"summary": "The works were compared with published values for 30 pairs. The 6 pairs of solid elements, whose values rest on estimated surface energies, were 0.27 J/m² off (root mean square), but the 24 of a metal on a carbide, nitride or boride, mostly measured as liquid drops and then raised by 28% (the median by which the solid metals' calculated surface energies exceed their liquids' measured surface tensions), were 1.3 J/m² too high on average, and their differences hardly beat predicting none (1.15 against 1.26 J/m²). The work functions of 41 faces, nearly all of elements, were 0.31 eV off, and 0.11 eV too low on average. Works between other compounds, and the distance, are unchecked. About a fifth of the library was added after this comparison: most of its magnets, ordered alloys and semimetals, every crystal of over 24 atoms, and those with Pr, Nd or a noble gas.", "properties": {"work of separation": {"bar": "missed, with an error in a change of 1.18 J/m², against a bar of 0.45 and 1.44 for predicting no change", "least_change_taken_as_resolved": "1.45 J/m²"}, "contact potential": {"bar": "missed, with an error in a change of 0.41 eV, against a bar of 0.30 and 0.82 for predicting no change", "least_change_taken_as_resolved": "0.45 eV"}}}, "warnings": ["Nothing tests how far the two crystals would react in time, or whether this interface could be grown. Other faces, endings or oxygen contents can give very different values."], "substrate": {"formula": "FeCo", "space_group": "Pm-3m", "lattice_lengths_A": [2.828, 2.828, 2.828], "face": "(110)", "cells_in_the_ending": 1, "outer_planes_before_relaxing": "FeCo, FeCo at 2.0 Å", "on_the_relaxed_bare_face": "each element's outermost atom lies at a depth of 0.0 Å for Fe and 0.1 Å for Co", "bare_work_function_eV": 5.01}, "film": {"formula": "K", "space_group": "Im-3m", "lattice_lengths_A": [5.304, 5.304, 5.304], "face": "(110)", "cells_in_the_ending": 1, "outer_planes_before_relaxing": "K, K at 3.8 Å", "note": "The lattice lengths are the unstrained crystal's, and the bare levels the strained film's.", "bare_work_function_eV": 2.43}, "fit": "4 cells of K(110) on 7 of FeCo(110), with [1-13] along [2-21], in 79.2 Å² and 100 atoms; the film is strained by +4.6% and −4.9% in the plane and +0.8% along its normal", "values": {"work_of_separation_J_per_m2": 1.18, "shortest_distance_across_A": 3.08, "contact_potential_eV": -2.58}, "standard_errors": {}, "definitions": {"work_of_separation_J_per_m2": "The energy to part the interface into two relaxed slabs, with the film still strained.", "shortest_distance_across_A": "The shortest distance between an atom of the substrate and one of the film.", "contact_potential_eV": "The film's work function less the substrate's, on the bare faces that join."}, "search": ["the learned potential PET-MAD, with D3's dispersion, relaxed 32 placings, and has a work of separation of 0.81 J/m² for this one", "FeCo ends, before relaxing and in one cell of its face, in FeCo, FeCo at 2.0 Å", "the potential has no spin, and was given Cr in place of Fe and Ni in place of Co", "in the search, ferromagnetic FeCo kept its bulk's structure throughout"], "other_endings": [], "bonding": "shortest distance across 3.08 Å (K–Co, the film's atom first); contacts within 1.17 times their covalent radii and 0.7 Å of both atoms' shortest: K–Co 6.3 per nm² at 3.08–3.70 Å, K–Fe 6.3 per nm² at 3.08–3.71 Å", "structure": {"cell_A": [[2.828, 7.999, 0.0], [-8.484, 3.999, 0.0], [0.0, 0.0, 38.4]], "symbols": "Fe Co Fe Co Fe Co Fe Co Fe Co Fe Co Fe Co Fe Co Fe Co Fe Co Fe Co Fe Co Fe Co Fe Co Fe Co Fe Co Fe Co Fe Co Fe Co Fe Co Fe Co Fe Co Fe Co Fe Co Fe Co Fe Co Fe Co Fe Co Fe Co Fe Co Fe Co Fe Co Fe Co Fe Co Fe Co Fe Co Fe Co Fe Co Fe Co Fe Co Fe Co Fe Co K K K K K K K K K K K K K K K K", "substrate_atoms": 84, "positions_from_the_learned_potential_A": [[-5.66, 6.0, 6.93], [-4.24, 4.0, 6.93], [-5.66, 4.0, 8.93], [-4.24, 6.0, 8.93], [-5.66, 6.0, 10.93], [-4.24, 4.0, 10.93], [-5.66, 4.0, 12.93], [-4.24, 6.0, 12.93], [-5.66, 6.0, 14.93], [-4.24, 4.0, 14.93], [-5.66, 4.0, 16.93], [-4.24, 6.0, 16.93], [-5.66, 10.0, 6.93], [-4.24, 8.0, 6.93], [-5.66, 8.0, 8.93], [-4.24, 10.0, 8.93], [-5.66, 10.0, 10.93], [-4.24, 8.0, 10.93], [-5.66, 8.0, 12.93], [-4.24, 10.0, 12.93], [-5.66, 10.0, 14.93], [-4.24, 8.0, 14.93], [-5.66, 8.0, 16.93], [-4.24, 10.0, 16.93], [-2.83, 6.0, 6.93], [-1.41, 4.0, 6.93], [-2.83, 4.0, 8.93], [-1.41, 6.0, 8.93], [-2.83, 6.0, 10.93], [-1.41, 4.0, 10.93], [-2.83, 4.0, 12.93], [-1.41, 6.0, 12.93], [-2.83, 6.0, 14.93], [-1.41, 4.0, 14.93], [-2.83, 4.0, 16.93], [-1.41, 6.0, 16.93], [-2.83, 10.0, 6.93], [-1.41, 8.0, 6.93], [-2.83, 8.0, 8.93], [-4.24, 2.0, 8.93], [-2.83, 10.0, 10.93], [-1.41, 8.0, 10.93], [-2.83, 8.0, 12.93], [-4.24, 2.0, 12.93], [-2.83, 10.0, 14.93], [-1.41, 8.0, 14.93], [-2.83, 8.0, 16.93], [-4.24, 2.0, 16.93], [0.0, 2.0, 6.93], [-7.07, 4.0, 6.93], [0.0, 0.0, 8.93], [-7.07, 6.0, 8.93], [0.0, 2.0, 10.93], [-7.07, 4.0, 10.93], [0.0, 0.0, 12.93], [-7.07, 6.0, 12.93], [0.0, 2.0, 14.93], [-7.07, 4.0, 14.93], [0.0, 0.0, 16.93], [-7.07, 6.0, 16.93], [-0.0, 6.0, 6.93], [1.41, 4.0, 6.93], [0.0, 4.0, 8.93], [1.41, 6.0, 8.93], [-0.0, 6.0, 10.93], [1.41, 4.0, 10.93], [0.0, 4.0, 12.93], [1.41, 6.0, 12.93], [-0.0, 6.0, 14.93], [1.41, 4.0, 14.93], [0.0, 4.0, 16.93], [1.41, 6.0, 16.93], [-2.83, 2.0, 6.93], [1.41, 8.0, 6.93], [0.0, 8.0, 8.93], [-1.41, 2.0, 8.93], [-2.83, 2.0, 10.93], [1.41, 8.0, 10.93], [0.0, 8.0, 12.93], [-1.41, 2.0, 12.93], [-2.83, 2.0, 14.93], [1.41, 8.0, 14.93], [0.0, 8.0, 16.93], [-1.41, 2.0, 16.93], [1.22, 6.87, 31.47], [-6.91, 8.37, 27.7], [1.25, 6.84, 23.91], [-5.83, 8.61, 19.94], [-3.02, 8.87, 31.47], [-2.67, 6.37, 27.7], [-2.99, 8.84, 23.92], [-1.66, 6.42, 19.91], [-2.31, 3.87, 31.47], [-1.96, 1.37, 27.7], [-2.36, 3.9, 23.92], [-1.06, 1.66, 19.91], [-6.55, 5.87, 31.47], [-6.2, 3.37, 27.7], [-6.59, 5.9, 23.9], [-5.37, 3.49, 19.94]], "relaxed_positions_A": [[-5.66, 6.0, 6.93], [-4.24, 4.0, 6.93], [-5.66, 4.0, 8.93], [-4.24, 6.0, 8.93], [-5.66, 6.0, 10.93], [-4.24, 4.0, 10.93], [-5.66, 4.0, 12.93], [-4.24, 6.0, 12.92], [-5.66, 6.0, 14.95], [-4.23, 4.0, 14.92], [-5.65, 4.0, 16.88], [-4.24, 6.0, 16.88], [-5.66, 10.0, 6.93], [-4.24, 8.0, 6.93], [-5.66, 8.0, 8.93], [-4.24, 10.0, 8.93], [-5.66, 10.0, 10.93], [-4.24, 8.0, 10.93], [-5.66, 8.0, 12.93], [-4.24, 10.0, 12.92], [-5.66, 10.0, 14.95], [-4.24, 8.0, 14.92], [-5.66, 7.99, 16.88], [-4.24, 10.0, 16.87], [-2.83, 6.0, 6.93], [-1.41, 4.0, 6.93], [-2.83, 4.0, 8.93], [-1.41, 6.0, 8.93], [-2.83, 6.0, 10.93], [-1.41, 4.0, 10.93], [-2.83, 4.0, 12.93], [-1.41, 6.0, 12.92], [-2.83, 6.0, 14.94], [-1.41, 4.0, 14.92], [-2.82, 4.0, 16.97], [-1.41, 6.0, 16.81], [-2.83, 10.0, 6.93], [-1.41, 8.0, 6.93], [-2.83, 8.0, 8.93], [-4.24, 2.0, 8.93], [-2.83, 10.0, 10.93], [-1.41, 8.0, 10.93], [-2.83, 8.0, 12.93], [-4.24, 2.0, 12.92], [-2.83, 10.0, 14.95], [-1.41, 8.0, 14.92], [-2.83, 8.01, 16.96], [-4.24, 2.0, 16.86], [0.0, 2.0, 6.93], [-7.07, 4.0, 6.93], [0.0, 0.0, 8.93], [-7.07, 6.0, 8.93], [0.0, 2.0, 10.93], [-7.07, 4.0, 10.93], [-0.0, -0.0, 12.93], [-7.07, 6.0, 12.92], [0.0, 2.0, 14.95], [-7.08, 4.0, 14.92], [-0.0, -0.01, 16.96], [-7.07, 6.0, 16.88], [0.0, 6.0, 6.93], [1.41, 4.0, 6.93], [0.0, 4.0, 8.93], [1.41, 6.0, 8.93], [0.0, 6.0, 10.93], [1.41, 4.0, 10.93], [-0.0, 4.0, 12.93], [1.41, 6.0, 12.92], [0.0, 6.0, 14.94], [1.41, 4.0, 14.92], [-0.01, 4.0, 16.97], [1.41, 6.0, 16.86], [-2.83, 2.0, 6.93], [1.41, 8.0, 6.93], [0.0, 8.0, 8.93], [-1.41, 2.0, 8.93], [-2.83, 2.0, 10.93], [1.41, 8.0, 10.93], [-0.0, 8.0, 12.93], [-1.41, 2.0, 12.92], [-2.83, 2.0, 14.94], [1.41, 8.0, 14.92], [0.0, 8.0, 16.96], [-1.42, 2.0, 16.81], [1.27, 6.9, 31.48], [-6.86, 8.4, 27.71], [1.25, 6.88, 23.88], [-5.88, 8.64, 19.89], [-2.97, 8.9, 31.48], [-2.62, 6.4, 27.71], [-2.98, 8.86, 23.89], [-1.69, 6.41, 19.85], [-2.27, 3.9, 31.48], [-1.92, 1.4, 27.71], [-2.31, 3.88, 23.9], [-1.04, 1.66, 19.85], [-6.51, 5.9, 31.48], [-6.16, 3.4, 27.71], [-6.54, 5.89, 23.86], [-5.33, 3.46, 19.9]], "largest_force_eV_per_A": 0.046}, "run_times": ["structure search with the learned potential PET-MAD and D3 (100 atoms): 80 s on 16 vCPUs (Intel Xeon).", "r²SCAN+rVV10 relaxation of a slab in our DFT code, 4 runs (84 to 100 atoms): 466 to 5,985 s each on 16 vCPUs (AMD EPYC, Intel Xeon).", "r²SCAN+rVV10 single point of a slab in our DFT code (100 atoms): 3,820 s on 60 vCPUs (Intel Xeon).", "r²SCAN+rVV10 single point of a slab in our DFT code (84 atoms): 946 s on 16 vCPUs (Intel Xeon).", "r²SCAN+rVV10 relaxation of a slab in our DFT code (16 atoms): 92 s on 16 vCPUs (AMD EPYC).", "r²SCAN+rVV10 single point of a slab in our DFT code (16 atoms): 71 s on 16 vCPUs (Intel Xeon).", "a step, with no result as it stopped with an error, 2 runs: 3,089 to 4,530 s each on 16 vCPUs (AMD EPYC, Intel Xeon)."]}